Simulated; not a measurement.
{"material": "amorphous Hf₂Nb₂O₉ on Si₃Ge", "family": "amorphous insulators on silicon, germanium and other cubic channels", "design": {"channel": "Si3Ge", "host": "Hf", "guest": "Nb", "share": 0.5, "nitrogen": 0}, "what": "one cell of amorphous Hf₂Nb₂O₉", "formula": "Hf16Nb16O72", "method": "Quenched from the melt with the learned potential PET-MAD, which also gave the vibrations, and relaxed with its cell in r²SCAN (our DFT code). The gap with vibrations is from one snapshot, so its difference from the gap at rest is noisy. A gap is at Γ. It passes over one filled level for every 20 anions, and up to as many empty ones that are spread over fewer than ten atoms. The number of empty levels that are passed over is 0 in r²SCAN, 0 in HSE06, and in dielectric-dependent PBE0 0 at rest and 1 in the snapshot. So those four gaps may not all end on the same level. With no empty level passed over in each, and the same filled ones, the gaps would be 3.62, 4.68, 5.23 and 4.93 eV. Our DFT code is version 0.2.0, and VASP is version 6.6.1, in our patched build r10. PET-MAD gives forces in two ways, as the gradient of its energy and by a quicker direct prediction, which needn't agree with it. This cell was quenched with the gradient, and the glasses in the method's own check against measurements with the direct forces. The optical permittivity is from r²SCAN in VASP.", "check_against_measurements": {"summary": "This method failed its check, against internal photoemission from one group on 12 channels and photoemission from seven groups on silicon. Between channels, a change in the insulator's conduction edge over the channel's valence edge was 0.68 eV off (root mean square), where 0.5 was allowed and predicting no change gives 0.70. A change of insulator was 0.69 eV off for electrons, against 0.64, and 0.87 for holes, against 0.92. Without silica, both were about twice as far off as predicting no change. Against internal photoemission, the conduction edges of insulators other than silica lay 0.5 eV too low on silicon, on average, and 0.5 eV too high on germanium. Barriers for holes were 0.7 eV too high on average, and Al₂O₃'s and HfO₂'s on silicon 0.9 to 2.3 eV too high. Nine of the alloy channels weren't compared, SiGe among them. The channel's gap, which the barrier for electrons subtracts, is unchecked, as are the density, the permittivity and the bonds.", "properties": {}}, "caveats": ["By our own rule, a cell is partly crystallised if its cations' strongest Bragg peak is over half a perfect crystal's. Glassy ones have 0.15 to 0.4 of it, and some lie between.", "The hybrid's gaps of these glasses can miss those of real films by about 2 eV either way. Silica's is 9.9 eV against a measured 8.9 (Afanas'ev and Stesmans, 2000)."], "quench_ps": 13.8, "partly_crystallised": false, "density_g_cm3": 6.438, "optical_permittivity_zz": 4.416, "gap_ev": {"r2scan": 3.619, "hse06": 4.681, "dielectric_dependent_pbe0": 5.232, "dielectric_dependent_pbe0_with_vibrations": null}, "cations": {"Hf": {"anions_around": 6.25, "median_bond_angstrom": 2.091}, "Nb": {"anions_around": 5.5, "median_bond_angstrom": 1.943}}, "largest_force_left_ev_angstrom": 0.057, "structure_from_learned_potential": {"lattice_angstrom": [[11.245, 0.0, 0.0], [0.0, 11.245, 0.0], [0.0, 0.0, 11.245]], "sites_fractional": [["Hf", 0.1867, 0.9267, 0.6508], ["Hf", 0.0867, 0.0999, 0.3424], ["O", 0.2224, 0.818, 0.5057], ["O", 0.1008, 0.1183, 0.156], ["O", 0.635, 0.8903, 0.6267], ["O", 0.7256, 0.4487, 0.1753], ["O", 0.8603, 0.1818, 0.6724], ["Nb", 0.7699, 0.6452, 0.2724], ["O", 0.184, 0.8358, 0.9866], ["O", 0.4745, 0.2254, 0.8701], ["Hf", 0.5191, 0.1109, 0.2952], ["O", 0.5125, 0.4819, 0.3004], ["O", 0.206, 0.6149, 0.9617], ["Nb", 0.3791, 0.5864, 0.322], ["Hf", 0.7715, 0.1637, 0.5168], ["Hf", 0.876, 0.2574, 0.8474], ["O", 0.9547, 0.1846, 0.46], ["O", 0.7612, 0.7976, 0.3385], ["O", 0.0688, 0.5048, 0.1174], ["O", 0.4095, 0.4006, 0.5282], ["O", 0.0467, 0.244, 0.7638], ["Hf", 0.2776, 0.7223, 0.0956], ["Nb", 0.3192, 0.2077, 0.8126], ["O", 0.8136, 0.9719, 0.53], ["Nb", 0.8255, 0.3402, 0.2499], ["O", 0.4905, 0.8307, 0.4669], ["O", 0.0776, 0.5591, 0.7887], ["Nb", 0.9169, 0.8463, 0.5831], ["O", 0.2576, 0.5409, 0.6594], ["O", 0.3521, 0.7574, 0.2828], ["O", 0.284, 0.1101, 0.9831], ["O", 0.7409, 0.2936, 0.3845], ["O", 0.1721, 0.1005, 0.5166], ["O", 0.8255, 0.7109, 0.5766], ["Nb", 0.335, 0.8835, 0.4102], ["O", 0.6423, 0.0724, 0.4263], ["Nb", 0.4193, 0.5368, 0.6409], ["Nb", 0.0341, 0.1739, 0.6176], ["O", 0.0015, 0.8382, 0.4509], ["O", 0.2389, 0.5012, 0.3056], ["O", 0.5383, 0.0302, 0.0201], ["O", 0.3961, 0.5889, 0.1288], ["Nb", 0.2455, 0.1989, 0.1317], ["Nb", 0.8989, 0.0379, 0.104], ["O", 0.1716, 0.9395, 0.3112], ["O", 0.2392, 0.0482, 0.7806], ["O", 0.5597, 0.9326, 0.2667], ["Nb", 0.1075, 0.7186, 0.8495], ["O", 0.6909, 0.8005, 0.965], ["O", 0.8812, 0.2106, 0.1738], ["O", 0.6395, 0.198, 0.1838], ["O", 0.7568, 0.3969, 0.773], ["O", 0.3513, 0.2082, 0.6529], ["Hf", 0.3149, 0.2363, 0.4798], ["O", 0.1503, 0.3264, 0.5565], ["Hf", 0.6562, 0.8973, 0.4412], ["Nb", 0.0722, 0.5466, 0.2707], ["O", 0.2175, 0.3417, 0.0692], ["O", 0.7489, 0.9788, 0.1124], ["O", 0.8353, 0.6337, 0.1046], ["Nb", 0.5698, 0.1912, 0.0349], ["O", 0.735, 0.54, 0.3917], ["O", 0.4152, 0.1776, 0.1595], ["Hf", 0.5619, 0.5188, 0.1199], ["O", 0.2492, 0.8174, 0.7812], ["O", 0.046, 0.7933, 0.6958], ["O", 0.9328, 0.4559, 0.6146], ["O", 0.6509, 0.5471, 0.9594], ["O", 0.7002, 0.2418, 0.936], ["Hf", 0.1222, 0.4458, 0.9462], ["Nb", 0.0993, 0.4822, 0.6039], ["Nb", 0.4826, 0.8577, 0.6698], ["O", 0.9599, 0.7332, 0.9184], ["O", 0.3626, 0.9539, 0.5962], ["O", 0.9613, 0.3803, 0.9373], ["O", 0.0947, 0.5649, 0.47], ["O", 0.9767, 0.891, 0.1022], ["O", 0.4766, 0.2503, 0.3963], ["O", 0.4115, 0.8376, 0.048], ["O", 0.2379, 0.3459, 0.8429], ["O", 0.6212, 0.6887, 0.1808], ["O", 0.908, 0.1122, 0.9529], ["Hf", 0.023, 0.8391, 0.2672], ["Hf", 0.3153, 0.9392, 0.917], ["Hf", 0.6059, 0.3952, 0.8652], ["O", 0.0197, 0.0068, 0.6508], ["O", 0.3697, 0.0501, 0.387], ["O", 0.4661, 0.6942, 0.6937], ["O", 0.9599, 0.4198, 0.3089], ["O", 0.5241, 0.3675, 0.0344], ["O", 0.2219, 0.2269, 0.3141], ["O", 0.9452, 0.6659, 0.299], ["Hf", 0.5871, 0.3863, 0.4628], ["Hf", 0.78, 0.5406, 0.6437], ["O", 0.9425, 0.0083, 0.2876], ["O", 0.4004, 0.6209, 0.4758], ["Hf", 0.5899, 0.8749, 0.0994], ["O", 0.7878, 0.6318, 0.7892], ["Nb", 0.7908, 0.6753, 0.9504], ["O", 0.1418, 0.7089, 0.213], ["O", 0.4678, 0.4563, 0.7773], ["O", 0.6092, 0.5151, 0.5894], ["O", 0.4642, 0.9246, 0.8185], ["O", 0.6483, 0.2708, 0.5808]]}, "structure_after_r2scan": {"lattice_angstrom": [[11.133, -0.092, -0.127], [-0.092, 11.119, 0.046], [-0.127, 0.046, 11.45]], "sites_fractional": [["Hf", 0.1943, 0.9276, 0.6559], ["Hf", 0.086, 0.0995, 0.3445], ["O", 0.2233, 0.8163, 0.5135], ["O", 0.0979, 0.1132, 0.1573], ["O", 0.6432, 0.8908, 0.6261], ["O", 0.7153, 0.452, 0.1767], ["O", 0.8646, 0.1817, 0.6704], ["Nb", 0.7648, 0.6383, 0.27], ["O", 0.1904, 0.8474, 0.9889], ["O", 0.4793, 0.2224, 0.8678], ["Hf", 0.5183, 0.1105, 0.2989], ["O", 0.507, 0.4806, 0.2953], ["O", 0.2035, 0.6207, 0.9678], ["Nb", 0.3766, 0.5851, 0.3213], ["Hf", 0.7737, 0.1647, 0.5157], ["Hf", 0.8801, 0.254, 0.8426], ["O", 0.955, 0.1839, 0.4596], ["O", 0.7582, 0.7918, 0.3367], ["O", 0.0663, 0.503, 0.1164], ["O", 0.4111, 0.4029, 0.5206], ["O", 0.0553, 0.2381, 0.7634], ["Hf", 0.2725, 0.7281, 0.0998], ["Nb", 0.3201, 0.2148, 0.8113], ["O", 0.8189, 0.9713, 0.5252], ["Nb", 0.8141, 0.3342, 0.2437], ["O", 0.4922, 0.8317, 0.4672], ["O", 0.0864, 0.5638, 0.7893], ["Nb", 0.9208, 0.8459, 0.5836], ["O", 0.2612, 0.5409, 0.6528], ["O", 0.3494, 0.7595, 0.283], ["O", 0.2808, 0.1172, 0.9828], ["O", 0.7394, 0.2877, 0.3798], ["O", 0.1742, 0.1011, 0.5164], ["O", 0.8269, 0.7074, 0.5826], ["Nb", 0.3327, 0.88, 0.4144], ["O", 0.6385, 0.0708, 0.4335], ["Nb", 0.4252, 0.5371, 0.6362], ["Nb", 0.0392, 0.1771, 0.6155], ["O", 0.9998, 0.8326, 0.4523], ["O", 0.2326, 0.4978, 0.3086], ["O", 0.5157, 0.0274, 0.0189], ["O", 0.3855, 0.5874, 0.1311], ["Nb", 0.2438, 0.1967, 0.1303], ["Nb", 0.9006, 0.041, 0.0997], ["O", 0.1671, 0.9368, 0.3176], ["O", 0.2517, 0.0495, 0.7828], ["O", 0.5674, 0.9343, 0.2654], ["Nb", 0.1111, 0.7236, 0.8508], ["O", 0.693, 0.8044, 0.9694], ["O", 0.881, 0.2117, 0.1668], ["O", 0.6399, 0.2006, 0.1871], ["O", 0.7545, 0.3909, 0.7775], ["O", 0.345, 0.2209, 0.654], ["Hf", 0.3175, 0.2391, 0.4782], ["O", 0.1468, 0.3283, 0.5542], ["Hf", 0.6592, 0.8945, 0.4409], ["Nb", 0.0685, 0.544, 0.2664], ["O", 0.2181, 0.3435, 0.072], ["O", 0.7402, 0.9976, 0.0992], ["O", 0.8313, 0.6312, 0.1032], ["Nb", 0.5742, 0.1856, 0.037], ["O", 0.7266, 0.5337, 0.389], ["O", 0.4117, 0.1715, 0.1652], ["Hf", 0.5505, 0.5174, 0.1149], ["O", 0.2551, 0.8188, 0.788], ["O", 0.0505, 0.7934, 0.6972], ["O", 0.933, 0.4541, 0.6223], ["O", 0.641, 0.546, 0.9611], ["O", 0.7039, 0.2367, 0.9421], ["Hf", 0.1266, 0.4489, 0.9473], ["Nb", 0.0996, 0.486, 0.6014], ["Nb", 0.4902, 0.8611, 0.6707], ["O", 0.9602, 0.7367, 0.9163], ["O", 0.3686, 0.9576, 0.5973], ["O", 0.9649, 0.3807, 0.9287], ["O", 0.0884, 0.5643, 0.4673], ["O", 0.9636, 0.886, 0.1059], ["O", 0.48, 0.2504, 0.3973], ["O", 0.4176, 0.8284, 0.0487], ["O", 0.2425, 0.354, 0.8495], ["O", 0.6162, 0.6881, 0.177], ["O", 0.9153, 0.1107, 0.9497], ["Hf", 0.0144, 0.8377, 0.2707], ["Hf", 0.3321, 0.9458, 0.9232], ["Hf", 0.605, 0.3915, 0.8689], ["O", 0.0262, 0.0062, 0.6492], ["O", 0.3698, 0.0465, 0.387], ["O", 0.4688, 0.6947, 0.6911], ["O", 0.9501, 0.4177, 0.3011], ["O", 0.5213, 0.3578, 0.0353], ["O", 0.2213, 0.2267, 0.3157], ["O", 0.9392, 0.6616, 0.2976], ["Hf", 0.5919, 0.3921, 0.4579], ["Hf", 0.7797, 0.5384, 0.6539], ["O", 0.9383, 0.0081, 0.2857], ["O", 0.4036, 0.6223, 0.4713], ["Hf", 0.5919, 0.8739, 0.1021], ["O", 0.7788, 0.63, 0.7957], ["Nb", 0.7928, 0.6797, 0.9525], ["O", 0.1347, 0.7099, 0.2141], ["O", 0.472, 0.45, 0.7693], ["O", 0.611, 0.5197, 0.5867], ["O", 0.4749, 0.9222, 0.8178], ["O", 0.658, 0.2801, 0.5762]]}, "notes_on_the_results": {"why_null": "Values of dielectric_dependent_pbe0_with_vibrations that aren't known to be sound are left out."}, "run_times": ["r²SCAN and HSE06 on the channel's crystal in our DFT code (8 atoms): 120 s on 16 vCPUs (Intel Xeon).", "melt and quench of the insulator on the channel with PET-MAD, 10 runs (221 atoms): 998 to 1,683 s each on 16 vCPUs (AMD EPYC).", "r²SCAN relaxation of the stack in our DFT code, 10 runs (221 atoms): 234 to 936 s each on 16 vCPUs (AMD EPYC, Intel Xeon).", "melt, quench and vibrations of the glass with PET-MAD, on its energy's gradient, 6 runs (104 atoms): 3,554 to 3,708 s each on 4 vCPUs (AMD EPYC).", "r²SCAN relaxation of the glass in our DFT code, 6 runs (104 atoms): 164 to 990 s each on 16 vCPUs (AMD EPYC, Intel Xeon).", "levels of the glass in our DFT code, once with HSE06 and twice with dielectric-dependent PBE0, 6 runs (104 atoms): 339 to 436 s each on 16 vCPUs (AMD EPYC)."]}